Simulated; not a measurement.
{"formula": "CaCu3Pt4O12", "space_group": "Im-3", "property": "electric field gradients and quadrupole couplings", "method": {"name": "r²SCAN", "program": "dft", "known_error": "In our tests on 74 crystals, none a known magnet or with a U, 83 quadrupole couplings lay typically 10% from the measured ones, but small ones can be far off, and in four salts with nearly degenerate d orbitals Fe's Mössbauer splittings were mostly 1.6 to 3 times too large."}, "notes": ["The gradients are for atoms at rest. Vzz is the tensor's principal value of largest size. A coupling is the size of eQVzz/h, for the isotope's tabulated quadrupole moment Q (Stone, IAEA, INDC(NDS)-0833, 2021).", "Spin–orbit coupling is left out, which can move the gradients at and beside Pt. In our tests it moved some heavy elements' by next to nothing, and Bi's in Bi₂Se₃ by over half.", "The gradients are those of the magnetic state, whose order, uneven filling of the orbitals or slight distortion can give a site a gradient or an asymmetry that the structure's symmetry forbids. Where it makes a site's atoms differ, the largest is given. An NQR line leaves out the hyperfine field of that order, which would split it.", "The remaining notes are on the crystal's structure and ground state.", "The measured crystal that matches it was made under high pressure, and may be only metastable at normal pressure.", "r²SCAN binds monovalent Cu in oxides too weakly against divalent Cu and the metal, by about 0.1 eV for each Cu atom in our test against measurement. So it makes Cu₂O unstable against CuO and Cu, though the real one is stable.", "A non-collinear magnetic order, of which none was calculated, may be lower.", "r²SCAN can choose the wrong magnetic order, or give one to a crystal that really has none."], "caution": "The crystal's structure or ground state is in some doubt; see the notes after the results.", "values": {"sites": {"Ca": {"Vzz_1e21_V_per_m2": -0.008, "asymmetry": 0.3, "isotope": "43Ca", "quadrupole_coupling_size_MHz": 0.0079, "highest_NQR_line_MHz": 0.0017}, "Cu": {"Vzz_1e21_V_per_m2": -4.47, "asymmetry": 0.46, "Vzz_axis": "along ⟨100⟩", "isotope": "63Cu", "quadrupole_coupling_size_MHz": 23.8, "highest_NQR_line_MHz": 12.3}, "Pt": {"Vzz_1e21_V_per_m2": null}, "O": {"Vzz_1e21_V_per_m2": -15.6, "asymmetry": 0.74, "isotope": "17O", "quadrupole_coupling_size_MHz": 9.64, "highest_NQR_line_MHz": 2.66}}}, "structure": {"cell": {"a": 7.503}, "sites": [["Ca", "2a", 0, 0, 0], ["Cu", "6b", 0, 0.5, 0.5], ["Pt", "8c", 0.25, 0.25, 0.25], ["O", "24g", 0, 0.1687, 0.3062]], "relaxed_in": "r²SCAN", "starting_structure": "a measured one from the Crystallography Open Database"}, "ground_state": {"method": "r²SCAN", "program": "dft", "energy_above_hull_meV_per_atom": 38, "magnetic_order": "antiferromagnetic"}, "notes_on_the_results": {"notes": ["In 10²¹ V/m², Vzz comes out as −11.3 (asymmetry 0.03) at Pt. That isn't given as a value, since it's what is left of large parts that cancel, on which our codes have disagreed.", "By Löwdin's projections, Cu's d orbitals hold 9.30 electrons, and dxy + dx²−y² − (dxz + dyz)/2 − dz² is −0.56, with z along the axis of Vzz. These counts move charge from anions to cations, so they compare only between sites with like neighbours, and to about 0.03 electron. A positive imbalance makes Vzz more positive, but uneven p orbitals, which aren't counted, often outweigh it.", "The remaining notes are on the crystal's structure and ground state.", "Without a U, the gap in r²SCAN of a compound with moments on an open d shell can be several times too narrow."]}, "run_times": {"this_property": ["r²SCAN single point with electric field gradients (40 atoms, 108 k-points, spin-polarised): 65 s on 16 vCPUs (AMD EPYC).", "r²SCAN single point (40 atoms, 108 k-points, spin-polarised): 1.9 min on 16 vCPUs (AMD EPYC).", "Together these used 48 vCPU-minutes."]}}